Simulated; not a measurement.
{"material": "Hf0.5Zr0.5O2 with Al on 12.5% of the cation sites and compensating vacancies on 3.12% of the O sites, stress-free", "series": ["Hf0.5Zr0.5O2 with 2n Al on cation sites and n anion vacancies, in a cell of 32 formula units, stress-free: the number n changes", "Fluorite oxides with 4 Al on cation sites and 2 anion vacancies, in a cell of 32 formula units, stress-free: the host changes", "Hf0.5Zr0.5O2 with 4 X on cation sites and 2 anion vacancies, in a cell of 32 formula units, stress-free: the element X changes"], "method": "Plane-wave PAW DFT in our DFT code, with static nuclei, in a neutral periodic cell of 32 formula units, Hf14Zr14Al4O62. Structures were searched with the learned potential PET-MAD, which also proposed the steps, and relaxed on r²SCAN+rVV10's forces at the k-point (¼, ¼, ¼). Values in r²SCAN, PBEsol and LDA are each relaxed again in that functional, on its own lattice, and HSE06's are single points on the r²SCAN+rVV10 structures. Energies, gaps and charges are taken on four k-points that include Γ, after a search for lower electronic states, which also tries spin in the main method, and in the others if the gap is narrow. A gap is between the last filled and the first empty level there, a defect's included. The smooth cutoff is centred at 570 eV, or 510 eV in HSE06. The cell's edges are free and its angles held. The polar phase's long axis is a, its polar and spacer layers alternate along b, and its polar axis is c. Space groups are those of the pure oxides. The starting state was tested for a plateau by relaxing its atoms further, towards 0.001 eV/Å, and then its cell if they moved, and any fall of over 0.5 meV per formula unit was kept. The reversed states and any minimum on a route weren't tested so. The cations are in one fixed quasi-random arrangement. Coordinations are Hoppe's effective ones, with their weighted bond lengths. The dopants' and vacancies' sites aren't searched again in the reversed state, so it can differ in energy. Uniform reversal is a climbing elastic band on which the rows of anions along c are held in step, as is the ions' net shift along a and b. The atoms are otherwise free. A barrier is its top over the starting state. That top wasn't tested for a second unstable direction, so a lower way may lie beside it. The polarisation is half the charge that a reversal moves along c, by Berry phases. Those phases, and the images' and the reversed state's energies, are at (¼, ¼, ¼). The steepest slope is the field along c at which the band's own path would run downhill throughout. Nothing is relaxed in a field, so it only estimates the intrinsic coercive field. Real films switch by nuclei and moving walls, at lower fields.", "known_errors": ["The checks against measurements give mean differences, for r²SCAN+rVV10 unless another method is named. Our marks were set beforehand. A value's is in brackets, and changes between compositions or stresses have to be within 50% of their size, with 80% going the right way.", "The polarisation by the tetragonal route, against spontaneous ones inferred from Y-doped HfO2 films: 12% off on 3 values (mark 20%). This met our marks.", "That polarisation, against √3 times the remanent one of (111) HfO2 films with Ce, Y or Zr: 2.1 times as large on 5 values (mark 20%); the changes are 46% off; 2 of 2 go the right way. This missed our marks. A remanent value counts only the part of a film that is polar and switches.", "The steepest slope of a uniform reversal's energy against its polarisation, on the route where it's least, against the coercive fields along c of (111) HfO2 films with Ce, Y or Zr: 7.7 times as large on 5 values (mark 50%). This missed our marks. Films switch by nuclei and moving walls.", "Barriers have no measured values. Other dopants weren't checked, nor the effects of vacancies or strain.", "VASP's r²SCAN+rVV10 differs by 4% on 22 barriers (of 74 meV per formula unit on average).", "In undoped crystals, on 24 barriers (of 106 meV per formula unit on average), the differences from the RPA are 5% for r²SCAN+rVV10, 7% for r²SCAN, 5% for PBEsol, 9% for LDA and 12% for HSE06.", "The free path is searched twice, the second time harder, and the lower sound one is kept. ", "Our DFT code warns that the Berry phases' mesh is coarse, but 2×2×4 k-points changed 15 polarisations by 0.3% at most.", "Another quasi-random arrangement of the dopants changed 48 uniform barriers by 11% on average, and 37 meV per formula unit at most."], "doubts": ["Some of these results are doubtful; see the notes after them."], "starting_state": {"r²SCAN+rVV10": {"a_b_c_A": [5.228, 4.997, 5.033], "volume_per_cation_site_A3": 32.87, "by_element": {"Al": {"coordination": 5.0, "bond_A": 1.892, "bader_charge_e": 2.59}, "Hf": {"coordination": 6.4, "bond_A": 2.115, "bader_charge_e": 2.72}, "Zr": {"coordination": 6.3, "bond_A": 2.129, "bader_charge_e": 2.68}, "O": {"coordination": 3.1, "bond_A": 2.086, "bader_charge_e": -1.39}}, "mean_anion_shifts_from_fluorite_A": {"tetragonal_along_a": 0.363, "polar_along_c": 0.194, "antipolar_along_c": 0.245}}, "gap_eV": {"r²SCAN+rVV10": 3.83, "HSE06": 4.94}}, "uniform_reversal": {"by the tetragonal structure": {"motion": "The threefold oxygens go back through their fluorite sites, and the same layers end polar.", "no_band_to_a_reversed_state": "In r²SCAN+rVV10 the reversed state relaxed to a structure nearer to the tetragonal phase. It ended 0.33 Å rms from the pure tetragonal phase, with 4 atoms over 0.7 Å from its sites, and 25% of the way to the polar phase.", "barrier_to_the_tetragonal_phase_meV_per_formula_unit": {"r²SCAN+rVV10": 1.8, "HSE06": 2.0}, "r²SCAN+rVV10": {"tetragonal_minimum": "a distorted one, in which only 43% of the Hf and Zr that could have eight bonds keep them", "anions'_mean_travel_against_the_cations_A": 0.175, "effective_charge_of_an_anion_over_that_travel_e": -1.92, "images": {"charge_switched_uC_per_cm2": [0.0, 5.4, 9.4, 17.7, 23.9, 28.6, 31.9], "energy_meV_per_formula_unit": [0.0, 1.5, 1.8, -1.1, -5.6, -13.3, -17.7], "largest_force_left_eV_per_A": 0.03}}, "top": {"r²SCAN+rVV10": {"a_b_c_A": [5.211, 5.004, 5.037], "volume_per_cation_site_A3": 32.83, "by_element": {"Al": {"coordination": 5.0, "bond_A": 1.89, "bader_charge_e": 2.59}, "Hf": {"coordination": 6.2, "bond_A": 2.11, "bader_charge_e": 2.72}, "Zr": {"coordination": 6.4, "bond_A": 2.135, "bader_charge_e": 2.69}, "O": {"coordination": 3.1, "bond_A": 2.084, "bader_charge_e": -1.39}}, "mean_anion_shifts_from_fluorite_A": {"tetragonal_along_a": 0.339, "polar_along_c": 0.139, "antipolar_along_c": 0.187}}, "gap_eV": {"r²SCAN+rVV10": 3.96, "HSE06": 5.09}}}, "with the layers changing roles": {"motion": "The spacer layers turn polar as the polar ones turn into spacers. Halfway is the Pbcn structure, or the tetragonal one where the antipolar shift vanishes.", "no_band_to_a_reversed_state": "In r²SCAN+rVV10 the reversed state relaxed to a structure nearer to the tetragonal phase. It ended 0.33 Å rms from the pure tetragonal phase, with 1 atom over 0.7 Å from its sites, and 13% of the way to the antipolar phase."}, "across the cation planes": {"motion": "The threefold oxygens go on through a plane of cations, by the Pbcm structure. That moves charge the opposite way to the other two routes.", "no_band_to_a_reversed_state": "In r²SCAN+rVV10 the reversed state relaxed to a structure nearer to the tetragonal phase. It ended 0.35 Å rms from the pure tetragonal phase, with 4 atoms over 0.7 Å from its sites, and 21% of the way to the polar phase."}}, "notes_on_the_results": {"doubts": ["The cell that is listed as the polar phase is strongly distorted, and lies 25% of the way to the tetragonal phase. The other energies count from it.", "Of two searches for the stress-free polar phase, before any neutral vacancy was added, the less distorted cell was kept, which lay 25% of the way to another phase or variant. The other, at 27%, was 28 meV per formula unit lower in r²SCAN+rVV10.", "In r²SCAN, the polar phase relaxed to a structure nearer to the tetragonal phase. It ended 0.39 Å rms from the pure tetragonal phase, with 4 atoms over 0.7 Å from its sites, and 32% of the way to the polar phase.", "In LDA, the polar phase relaxed to a structure nearer to the tetragonal phase. It ended 0.35 Å rms from the pure tetragonal phase, with 1 atom over 0.7 Å from its sites, and 15% of the way to the antipolar phase."]}, "run_times": ["tighter r²SCAN+rVV10 relaxations of the phases in our DFT code, 12 runs (94 atoms): 71 to 176 s each on 8 vCPUs (AMD EPYC, Intel Xeon).", "one route's r²SCAN+rVV10 relaxations and elastic bands in our DFT code, with starts and steps from PET-MAD, 3 runs (94 atoms): 365 to 1,082 s each on 4 vCPUs (AMD EPYC).", "r²SCAN+rVV10 single points in our DFT code, with a search for lower electronic states and Bader charges (94 atoms): 592 s on 16 vCPUs (AMD EPYC).", "the phases, bands and saddle relaxed again in r²SCAN, in our DFT code, with steps from PET-MAD (94 atoms): 348 s on 8 vCPUs (AMD EPYC).", "tighter r²SCAN relaxations of the phases in our DFT code (94 atoms): 423 s on 8 vCPUs (AMD EPYC).", "r²SCAN single points in our DFT code, with a search for lower electronic states (94 atoms): 140 s on 16 vCPUs (AMD EPYC).", "the phases, bands and saddle relaxed again in PBEsol, in our DFT code, with steps from PET-MAD (94 atoms): 183 s on 8 vCPUs (AMD EPYC).", "tighter PBEsol relaxations of the phases in our DFT code (94 atoms): 205 s on 8 vCPUs (Intel Xeon).", "PBEsol single points in our DFT code, with a search for lower electronic states (94 atoms): 51 s on 16 vCPUs (AMD EPYC).", "the phases, bands and saddle relaxed again in LDA, in our DFT code, with steps from PET-MAD (94 atoms): 309 s on 8 vCPUs (AMD EPYC).", "tighter LDA relaxations of the phases in our DFT code (94 atoms): 197 s on 8 vCPUs (Intel Xeon).", "LDA single points in our DFT code, with a search for lower electronic states (94 atoms): 41 s on 16 vCPUs (AMD EPYC).", "HSE06 single points in our DFT code, with a search for lower electronic states (94 atoms): 44 s on one H200.", "r²SCAN+rVV10 single points in our DFT code, with a search for lower electronic states and Berry phases (94 atoms): 258 s on 8 vCPUs (AMD EPYC).", "r²SCAN+rVV10 single points in our DFT code, with a search for lower electronic states, 2 runs (94 atoms): 134 to 140 s each on 8 vCPUs (AMD EPYC)."]}